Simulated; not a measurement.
{"formula": "BaAc2I8", "space_group": "C2/m", "property": "Bader charges", "method": {"name": "r²SCAN+rVV10, with Bader's analysis of the density", "program": "our DFT code", "known_error": "In our tests on over 100 crystals, our DFT code's and VASP's mean charges of an element differed by 0.01 e in the median, and by about 0.3 e at most, in perchlorates, where our DFT code's match a calculation with all the electrons."}, "notes": ["A Bader charge is not an oxidation state: in a salt it's usually smaller, and in an alloy it also counts how the atoms share the space.", "Our own script averages the atoms' charges, and gives any maximum of the density on a bond between two like atoms of a non-metal or metalloid to those atoms.", "The values leave out spin–orbit coupling.", "The remaining notes are on the crystal's structure and ground state.", "The gap of a halide in r²SCAN+rVV10 is typically 25 to 35% too narrow, by our tests.", "With spin–orbit coupling a gap in r²SCAN+rVV10 is usually too narrow, so it needn't be nearer the real one than the gap without."], "structure": {"cell": {"a": 24.046, "b": 4.751, "c": 8.511, "beta": 87.18}, "sites": [["Ba", "2a", 0, 0, 0], ["Ac", "4i", 0.3364, 0, 0.6658], ["I", "4i", 0.1078, 0, 0.5617], ["I", "4i", 0.1456, 0, 0.0461], ["I", "4i", 0.2669, 0, 0.3133], ["I", "4i", 0.4761, 0, 0.7298]], "relaxed_in": "r²SCAN+rVV10", "starting_structure": "a calculated one from the Alexandria database"}, "values": {"mean_charges_e": {"Ba": 1.5, "Ac": 2.05, "I": -0.7}, "mean_basin_volumes_Å3": {"Ba": 29.6, "Ac": 26.7, "I": 49.5}}, "ground_state": {"method": "r²SCAN+rVV10", "program": "our DFT code", "energy_above_hull_meV_per_atom": 62, "magnetic_order": "none"}, "run_times": {"this_property": ["Our DFT code, r²SCAN+rVV10 single point with Bader charges (11 atoms, 135 k-points): 55 s on 16 vCPUs (Intel Xeon)."]}}